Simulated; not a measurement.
{"formula": "Pd3Bi2S2", "space_group": "I2_13", "property": "phonon-limited electrical resistivity", "method": {"name": "Harmonic phonons and their coupling to the electrons by linear response in PBEsol, with spin–orbit coupling, and then the Boltzmann equation, whose result our own script scales to the converged plasma energy", "program": "dft", "known_error": "In our tests on 16 heavy metals it gave 0.6 to 1.3 times the measured resistivities, and typically 0.85 times."}, "notes": ["The mesh of phonons stands for a supercell 14 Å wide. The electrons' smearing of 0.4 eV, with which the phonons were calculated, can hide a weak charge-density wave. For the sums over the Fermi surface, the phonons and their coupling were interpolated onto a much denser mesh.", "The wire is a square one along an edge of the cubic cell, whose walls scatter every electron diffusely. Wires in other directions may differ: in our two tests on cubic metals, they gave up to 7% more in NiAl, and about twice as much in ReO₃.", "The mean free path isn't scaled to the converged plasma energy, and its convergence with the mesh for the Fermi surface wasn't checked. With an eighth of the points on the mesh for the Fermi surface, the resistivity comes out within 1%, and the wire's differs by under 1%. The full mesh's density of states is within 3% of the converged one. The phonons' own mesh wasn't refined.", "In our tests on 19 superconductors, which were without spin–orbit coupling, λ in PBEsol missed the value inferred from experiment by a factor of 1.4 on average.", "It's in PBEsol since we don't run r²SCAN's linear response with spin–orbit coupling."], "caution": "Some of these results are doubtful; see the notes after them.", "values": {"resistivity_300K_microohm_cm": 59, "resistivity_rise_300K_percent_per_K": 0.35, "resistivity_77K_microohm_cm": 13, "resistivity_of_8nm_wire_along_best_of_three_axes_300K_microohm_cm": 98, "current_weighted_mean_free_path_300K_nm": 7.1, "drude_lifetime_300K_fs": 11, "electronic_thermal_conductivity_by_wiedemann_franz_300K_W_per_m_K": 12, "plasma_energy_eV": 2.7, "root_mean_square_fermi_speed_1e6_m_per_s": 0.46, "states_of_both_spins_at_fermi_level_per_eV_per_atom": 0.27, "electron_phonon_coupling_lambda": 0.4, "transport_electron_phonon_coupling": 0.4, "phonon_energy_below_which_half_of_the_transport_coupling_lies_meV": 7.5, "phonon_energy_below_which_half_of_the_resistivity_at_77K_lies_meV": 6.6}, "structure": {"cell": {"a": 8.389}, "sites": [["Pd", "12b", 0.2814, 0, 0.25], ["Bi", "8a", 0.005, 0.005, 0.005], ["S", "8a", 0.2774, 0.2774, 0.2774]], "relaxed_in": "r²SCAN", "starting_structure": "a calculated one from the Materials Project"}, "ground_state": {"method": "r²SCAN", "program": "dft", "energy_above_hull_meV_per_atom": 0, "magnetic_order": "none"}, "notes_on_the_results": {"notes": ["The values aren't for the structure given, but for the one to which it relaxes again in PBEsol without spin–orbit coupling, where its volume is 3.5% smaller.", "In μΩ cm, the resistivity is 1207 times the transport coupling, λ_tr, over the square of the plasma energy in eV, times 0.98 for how fully 300 K excites the phonons, and times 0.95 for the rest: the current favours the states that scatter least, and the bands change within kT of the Fermi level. The rise with temperature and the value at 77 K are by Ziman's formula, which at 77 K lay 10 to 80% above the full Boltzmann equation in our tests."]}, "run_times": {"this_property": ["PBEsol single point, 2 runs (14 atoms): 6 s (32 k-points) and 26 s (7×7×7 k-mesh) on 4 vCPUs (Intel Xeon).", "PBEsol relaxation (14 atoms, 5×5×5 k-mesh, 7 steps): 8 s on 16 vCPUs (AMD EPYC).", "PBEsol+SOC DFPT electron–phonon coupling with its ground state, Boltzmann resistivity and Eliashberg equations (14 atoms, 4×4×4 k-mesh, 2×2×2 q-mesh, 12×12×12 fine k- and q-mesh): 37 min on 60 vCPUs (Intel Xeon).", "Together these used 37 vCPU-hours."]}}